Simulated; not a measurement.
{"formula": "La2YSnN", "space_group": "P4/mmm", "property": "plasma frequency and Fermi velocity", "method": {"name": "r²SCAN+rVV10", "program": "The DFT code and BoltzTraP2 26.3.1", "known_error": "In our tests on 28 metals, its plasma frequencies missed the measured ones by 13% in the median and were mostly too high, most of all in the magnets Fe and FeSn, at 1.7 and 2.6 times the measured."}, "notes": ["BoltzTraP2 interpolated the bands from 165 irreducible k-points. The sums over the Fermi surface are at 300 K, without spin–orbit coupling. The plasma frequency is Drude's, unscreened. All electrons are taken to have one mean free path λ, which isn't calculated. Correlations that make electrons heavier are left out."], "structure": {"cell": {"a": 5.093, "c": 4.814}, "sites": [["La", "2e", 0, 0.5, 0.5], ["Y", "1a", 0, 0, 0], ["Sn", "1c", 0.5, 0.5, 0], ["N", "1b", 0, 0, 0.5]], "relaxed_in": "r²SCAN+rVV10", "starting_structure": "a calculated one from the Alexandria database"}, "values": {"plasma_frequency_eV": 4.06, "rms_fermi_velocity_1e5_m_per_s": 4.85, "resistivity_times_mean_free_path_1e-16_ohm_m2": 14.6, "lowest_plasma_frequency_eV": 4.0, "highest_plasma_frequency_eV": 4.19, "resistivity_times_mean_free_path_along_best_axis_1e-16_ohm_m2": 13.6, "resistivity_times_mean_free_path_along_worst_axis_1e-16_ohm_m2": 15.2}, "ground_state": {"method": "r²SCAN+rVV10", "program": "dft", "energy_above_hull_meV_per_atom": 98, "magnetic_order": "none"}, "notes_on_the_results": {"notes": ["The plasma frequency is 4.00 eV in the ab plane and 4.19 along c, with a root mean square of 4.06. On their own k-mesh, these sums have 0.67 states per eV and atom at the Fermi level.", "The resistivity times λ is 15.2 × 10⁻¹⁶ Ω m² in the ab plane and 13.6 along c, with a harmonic mean of 14.6."]}, "run_times": {"this_property": ["r²SCAN+rVV10 single point with band energies, 2 runs (5 atoms, 360 k-points): 11 s (bands at 70 k-points) and 15 s (bands at 165 k-points) on 4 vCPUs (AMD EPYC).", "r²SCAN+rVV10 single point with band energies (5 atoms, 360 k-points, bands at 320 k-points): 8 s on 16 vCPUs (AMD EPYC).", "BoltzTraP2, band interpolation and Boltzmann transport, 2 runs (5 atoms, 5 bands): 3 s (70 irreducible k-points) and 3 s (165 irreducible k-points) on 4 vCPUs (AMD EPYC).", "Together these used 4.3 vCPU-minutes."]}}